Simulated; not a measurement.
{"material": "amorphous Si₀.₈In₀.₂O₁.₁₆N₀.₅ on 4H-SiC", "family": "amorphous insulators on GaN and silicon carbide", "design": {"channel": "4H-SiC", "host": "Si", "guest": "In", "share": 0.2, "nitrogen": 0.3}, "what": "one periodic stack of amorphous Si₀.₈In₀.₂O₁.₁₆N₀.₅ and 4H-SiC(0001), with two interfaces", "formula": "In9C120H24N25O58Si155", "method": "Quenched from the melt with the learned potential PET-MAD, and partly relaxed in r²SCAN with the channel's inner planes held. The barriers use this stack's line-up, HSE06 edges for the channel, and dielectric-dependent PBE0 edges for the vibrating glass. The channel is two mirrored halves, whose backs are capped with hydrogen and face each other across a gap.", "check_against_measurements": {"summary": "Barriers for holes were compared with 18 photoemission values from three groups, mostly of simple oxides on GaN. A change of insulator within one group's values was 0.63 eV off, against 1.03 eV for predicting no change, but among the metal oxides alone it was hardly better than predicting no change. Barriers for electrons failed the same check (1.6 eV off, no better than no change), and oxynitrides, the interface's own dipole and the other properties are unchecked.", "properties": {"barrier for holes": {"bar": "missed, with an error in a change of 0.63 eV, where 0.5 was allowed and predicting no change gives 1.03", "least_change_taken_as_resolved": "0.65 eV"}}, "failed": {"barrier for electrons": "an error in a change of 1.63 eV, against a bar of 0.50 and 1.60 for predicting no change"}}, "known_limit": "Against 12 measured cases on GaN and SiC, ten of this method's conduction edges were within about 0.8 eV, as often high as low. MgO's was about 3 eV too low, and that of an oxide of Al and Ti 1.5 eV too high. So a change in the barrier for electrons between insulators was no better than predicting none.", "caveats": ["By our own rule, a cell is partly crystallised if its cations' strongest Bragg peak is over half a perfect crystal's. Glassy ones have 0.15 to 0.4 of it, and some lie between.", "The hybrid's gaps of these glasses can miss those of real films by about 2 eV either way. Silica's is 9.9 eV against a measured 8.9 (Afanas'ev and Stesmans, 2000), and MgO's barriers on GaN are 2.3 eV for holes and 0.1 for electrons, against a measured 1.2 and 2.8 (Supardan and colleagues, 2019)."], "against_photoemission": "This very pair wasn't compared. In the check's SiO₂ on 4H-SiC, the insulator's conduction edge over the channel's valence edge is 0.13 eV above one group's measured value, and the barrier for holes is 0.88 eV above one group's measured value. Nitrogen moves the valence edge, and this design may miss by another amount.", "quench_ps": 13.8, "partly_crystallised": false, "strongest_bragg_peak_of_the_cations": 0.189, "barriers_ev": {"electrons": 1.248, "holes": 0.877}, "r2scan_gap_at_one_k_point_ev": 2.19, "largest_force_left_ev_angstrom": 0.126, "structure_from_learned_potential": {"lattice_angstrom": [[9.228, 5.328, 0.0], [-9.228, 5.328, 0.0], [0.0, 0.0, 45.782]], "sites_fractional": [["Si", 0.9917, 0.5005, 0.5972], ["Si", 0.1639, 0.8313, 0.5979], ["Si", 0.999, 0.0007, 0.5942], ["Si", 0.1721, 0.3419, 0.6], ["Si", 0.3242, 0.6665, 0.5986], ["Si", 0.3229, 0.1586, 0.6003], ["Si", 0.4955, 0.5046, 0.5989], ["Si", 0.6619, 0.8288, 0.5974], ["Si", 0.5023, 0.9999, 0.6001], ["Si", 0.6638, 0.3337, 0.598], ["Si", 0.8284, 0.6709, 0.5967], ["Si", 0.8373, 0.1639, 0.6022], ["C", 0.1604, 0.6647, 0.5839], ["C", 0.3339, 0.999, 0.5858], ["C", 0.1673, 0.1724, 0.5845], ["C", 0.3318, 0.5047, 0.5844], ["C", 0.4954, 0.8318, 0.5856], ["C", 0.4934, 0.3313, 0.5873], ["C", 0.6619, 0.665, 0.5834], ["C", 0.8286, 0.9989, 0.5843], ["C", 0.6695, 0.1674, 0.5869], ["C", 0.827, 0.5013, 0.5835], ["C", 0.9996, 0.833, 0.5837], ["C", 0.9996, 0.3341, 0.5869], ["Si", 0.1656, 0.6661, 0.5431], ["Si", 0.3339, 0.0001, 0.544], ["Si", 0.1677, 0.1688, 0.5434], ["Si", 0.333, 0.5009, 0.5435], ["Si", 0.4989, 0.833, 0.5438], ["Si", 0.4984, 0.3327, 0.5444], ["Si", 0.6655, 0.666, 0.5428], ["Si", 0.8319, 0.0003, 0.5434], ["Si", 0.6677, 0.1666, 0.5444], ["Si", 0.8322, 0.5003, 0.5429], ["Si", 0.0, 0.8326, 0.5428], ["Si", 0.9999, 0.3329, 0.5444], ["C", 0.1667, 0.5, 0.5299], ["C", 0.3333, 0.8333, 0.5299], ["C", 0.1667, 1.0, 0.5299], ["C", 0.3333, 0.3333, 0.5299], ["C", 0.5, 0.6667, 0.5299], ["C", 0.5, 0.1667, 0.5299], ["C", 0.6667, 0.5, 0.5299], ["C", 0.8333, 0.8333, 0.5299], ["C", 0.6667, 1.0, 0.5299], ["C", 0.8333, 0.3333, 0.5299], ["C", 0.0, 0.6667, 0.5299], ["C", 0.0, 0.1667, 0.5299], ["Si", 0.1667, 0.5, 0.4886], ["Si", 0.3333, 0.8333, 0.4886], ["Si", 0.1667, 1.0, 0.4886], ["Si", 0.3333, 0.3333, 0.4886], ["Si", 0.5, 0.6667, 0.4886], ["Si", 0.5, 0.1667, 0.4886], ["Si", 0.6667, 0.5, 0.4886], ["Si", 0.8333, 0.8333, 0.4886], ["Si", 0.6667, 1.0, 0.4886], ["Si", 0.8333, 0.3333, 0.4886], ["Si", 0.0, 0.6667, 0.4886], ["Si", 0.0, 0.1667, 0.4886], ["C", 0.1667, 0.6667, 0.4748], ["C", 0.3333, 0.0, 0.4748], ["C", 0.1667, 0.1667, 0.4748], ["C", 0.3333, 0.5, 0.4748], ["C", 0.5, 0.8333, 0.4748], ["C", 0.5, 0.3333, 0.4748], ["C", 0.6667, 0.6667, 0.4748], ["C", 0.8333, 0.0, 0.4748], ["C", 0.6667, 0.1667, 0.4748], ["C", 0.8333, 0.5, 0.4748], ["C", 0.0, 0.8333, 0.4748], ["C", 0.0, 0.3333, 0.4748], ["Si", 0.1667, 0.6667, 0.4336], ["Si", 0.3333, 0.0, 0.4336], ["Si", 0.1667, 0.1667, 0.4336], ["Si", 0.3333, 0.5, 0.4336], ["Si", 0.5, 0.8333, 0.4336], ["Si", 0.5, 0.3333, 0.4336], ["Si", 0.6667, 0.6667, 0.4336], ["Si", 0.8333, 0.0, 0.4336], ["Si", 0.6667, 0.1667, 0.4336], ["Si", 0.8333, 0.5, 0.4336], ["Si", 0.0, 0.8333, 0.4336], ["Si", 0.0, 0.3333, 0.4336], ["C", 1.0, 0.5, 0.42], ["C", 0.1667, 0.8333, 0.42], ["C", 0.0, 0.0, 0.42], ["C", 0.1667, 0.3333, 0.42], ["C", 0.3333, 0.6667, 0.42], ["C", 0.3333, 0.1667, 0.42], ["C", 0.5, 0.5, 0.42], ["C", 0.6667, 0.8333, 0.42], ["C", 0.5, 1.0, 0.42], ["C", 0.6667, 0.3333, 0.42], ["C", 0.8333, 0.6667, 0.42], ["C", 0.8333, 0.1667, 0.42], ["Si", 1.0, 0.5, 0.3786], ["Si", 0.1667, 0.8333, 0.3786], ["Si", 0.0, 0.0, 0.3786], ["Si", 0.1667, 0.3333, 0.3786], ["Si", 0.3333, 0.6667, 0.3786], ["Si", 0.3333, 0.1667, 0.3786], ["Si", 0.5, 0.5, 0.3786], ["Si", 0.6667, 0.8333, 0.3786], ["Si", 0.5, 1.0, 0.3786], ["Si", 0.6667, 0.3333, 0.3786], ["Si", 0.8333, 0.6667, 0.3786], ["Si", 0.8333, 0.1667, 0.3786], ["C", 0.1667, 0.6667, 0.3648], ["C", 0.3333, 0.0, 0.3648], ["C", 0.1667, 0.1667, 0.3648], ["C", 0.3333, 0.5, 0.3648], ["C", 0.5, 0.8333, 0.3648], ["C", 0.5, 0.3333, 0.3648], ["C", 0.6667, 0.6667, 0.3648], ["C", 0.8333, 0.0, 0.3648], ["C", 0.6667, 0.1667, 0.3648], ["C", 0.8333, 0.5, 0.3648], ["C", 0.0, 0.8333, 0.3648], ["C", 0.0, 0.3333, 0.3648], ["H", 0.1667, 0.6667, 0.3414], ["H", 0.3333, 0.0, 0.3414], ["H", 0.1667, 0.1667, 0.3414], ["H", 0.3333, 0.5, 0.3414], ["H", 0.5, 0.8333, 0.3414], ["H", 0.5, 0.3333, 0.3414], ["H", 0.6667, 0.6667, 0.3414], ["H", 0.8333, 0.0, 0.3414], ["H", 0.6667, 0.1667, 0.3414], ["H", 0.8333, 0.5, 0.3414], ["H", 0.0, 0.8333, 0.3414], ["H", 0.0, 0.3333, 0.3414], ["Si", 0.0065, 0.5067, 0.9999], ["Si", 0.1758, 0.8385, 0.0002], ["Si", 0.9984, 0.9982, 0.0005], ["Si", 0.1723, 0.3314, 0.0009], ["Si", 0.3309, 0.6653, 0.0017], ["Si", 0.3327, 0.1646, 0.9996], ["Si", 0.5026, 0.5051, 0.9991], ["Si", 0.6672, 0.8393, 0.9997], ["Si", 0.5024, 0.0071, 0.0019], ["Si", 0.6768, 0.3358, 0.9966], ["Si", 0.8332, 0.6631, 0.9993], ["Si", 0.8345, 0.1664, 0.0009], ["C", 0.1691, 0.6697, 0.0146], ["C", 0.3354, 0.0033, 0.0155], ["C", 0.1672, 0.1638, 0.0142], ["C", 0.3361, 0.4999, 0.0146], ["C", 0.4993, 0.8352, 0.014], ["C", 0.5048, 0.3358, 0.0102], ["C", 0.6695, 0.6706, 0.0128], ["C", 0.8339, 0.0006, 0.0142], ["C", 0.6717, 0.1715, 0.0144], ["C", 0.8361, 0.4995, 0.0134], ["C", 0.0021, 0.8315, 0.0123], ["C", 0.0043, 0.3354, 0.0124], ["Si", 0.167, 0.6675, 0.0555], ["Si", 0.3334, 0.0005, 0.0557], ["Si", 0.1668, 0.1659, 0.0552], ["Si", 0.3341, 0.4999, 0.0554], ["Si", 0.4998, 0.8337, 0.0552], ["Si", 0.5015, 0.3339, 0.0538], ["Si", 0.6672, 0.6674, 0.0546], ["Si", 0.8329, 0.9998, 0.0553], ["Si", 0.6676, 0.1683, 0.0552], ["Si", 0.8333, 0.4992, 0.0547], ["Si", 0.0003, 0.8327, 0.0545], ["Si", 0.0006, 0.3338, 0.0547], ["C", 0.1667, 0.5, 0.0686], ["C", 0.3333, 0.8333, 0.0686], ["C", 0.1667, 1.0, 0.0686], ["C", 0.3333, 0.3333, 0.0686], ["C", 0.5, 0.6667, 0.0686], ["C", 0.5, 0.1667, 0.0686], ["C", 0.6667, 0.5, 0.0686], ["C", 0.8333, 0.8333, 0.0686], ["C", 0.6667, 1.0, 0.0686], ["C", 0.8333, 0.3333, 0.0686], ["C", 0.0, 0.6667, 0.0686], ["C", 0.0, 0.1667, 0.0686], ["Si", 0.1667, 0.5, 0.11], ["Si", 0.3333, 0.8333, 0.11], ["Si", 0.1667, 1.0, 0.11], ["Si", 0.3333, 0.3333, 0.11], ["Si", 0.5, 0.6667, 0.11], ["Si", 0.5, 0.1667, 0.11], ["Si", 0.6667, 0.5, 0.11], ["Si", 0.8333, 0.8333, 0.11], ["Si", 0.6667, 1.0, 0.11], ["Si", 0.8333, 0.3333, 0.11], ["Si", 0.0, 0.6667, 0.11], ["Si", 0.0, 0.1667, 0.11], ["C", 0.1667, 0.6667, 0.1238], ["C", 0.3333, 0.0, 0.1238], ["C", 0.1667, 0.1667, 0.1238], ["C", 0.3333, 0.5, 0.1238], ["C", 0.5, 0.8333, 0.1238], ["C", 0.5, 0.3333, 0.1238], ["C", 0.6667, 0.6667, 0.1238], ["C", 0.8333, 0.0, 0.1238], ["C", 0.6667, 0.1667, 0.1238], ["C", 0.8333, 0.5, 0.1238], ["C", 0.0, 0.8333, 0.1238], ["C", 0.0, 0.3333, 0.1238], ["Si", 0.1667, 0.6667, 0.165], ["Si", 0.3333, 0.0, 0.165], ["Si", 0.1667, 0.1667, 0.165], ["Si", 0.3333, 0.5, 0.165], ["Si", 0.5, 0.8333, 0.165], ["Si", 0.5, 0.3333, 0.165], ["Si", 0.6667, 0.6667, 0.165], ["Si", 0.8333, 0.0, 0.165], ["Si", 0.6667, 0.1667, 0.165], ["Si", 0.8333, 0.5, 0.165], ["Si", 0.0, 0.8333, 0.165], ["Si", 0.0, 0.3333, 0.165], ["C", 1.0, 0.5, 0.1786], ["C", 0.1667, 0.8333, 0.1786], ["C", 0.0, 0.0, 0.1786], ["C", 0.1667, 0.3333, 0.1786], ["C", 0.3333, 0.6667, 0.1786], ["C", 0.3333, 0.1667, 0.1786], ["C", 0.5, 0.5, 0.1786], ["C", 0.6667, 0.8333, 0.1786], ["C", 0.5, 1.0, 0.1786], ["C", 0.6667, 0.3333, 0.1786], ["C", 0.8333, 0.6667, 0.1786], ["C", 0.8333, 0.1667, 0.1786], ["Si", 1.0, 0.5, 0.22], ["Si", 0.1667, 0.8333, 0.22], ["Si", 0.0, 0.0, 0.22], ["Si", 0.1667, 0.3333, 0.22], ["Si", 0.3333, 0.6667, 0.22], ["Si", 0.3333, 0.1667, 0.22], ["Si", 0.5, 0.5, 0.22], ["Si", 0.6667, 0.8333, 0.22], ["Si", 0.5, 1.0, 0.22], ["Si", 0.6667, 0.3333, 0.22], ["Si", 0.8333, 0.6667, 0.22], ["Si", 0.8333, 0.1667, 0.22], ["C", 0.1667, 0.6667, 0.2338], ["C", 0.3333, 0.0, 0.2338], ["C", 0.1667, 0.1667, 0.2338], ["C", 0.3333, 0.5, 0.2338], ["C", 0.5, 0.8333, 0.2338], ["C", 0.5, 0.3333, 0.2338], ["C", 0.6667, 0.6667, 0.2338], ["C", 0.8333, 0.0, 0.2338], ["C", 0.6667, 0.1667, 0.2338], ["C", 0.8333, 0.5, 0.2338], ["C", 0.0, 0.8333, 0.2338], ["C", 0.0, 0.3333, 0.2338], ["H", 0.1667, 0.6667, 0.2571], ["H", 0.3333, 0.0, 0.2571], ["H", 0.1667, 0.1667, 0.2571], ["H", 0.3333, 0.5, 0.2571], ["H", 0.5, 0.8333, 0.2571], ["H", 0.5, 0.3333, 0.2571], ["H", 0.6667, 0.6667, 0.2571], ["H", 0.8333, 0.0, 0.2571], ["H", 0.6667, 0.1667, 0.2571], ["H", 0.8333, 0.5, 0.2571], ["H", 0.0, 0.8333, 0.2571], ["H", 0.0, 0.3333, 0.2571], ["O", 0.0272, 0.7176, 0.8172], ["N", 0.9461, 0.771, 0.7018], ["O", 0.3669, 0.3176, 0.6715], ["O", 0.2959, 0.6644, 0.6345], ["Si", 0.3484, 0.5633, 0.7225], ["O", 0.3698, 0.5995, 0.8694], ["N", 0.1084, 0.8248, 0.8734], ["O", 0.2371, 0.1522, 0.7597], ["In", 0.091, 0.9609, 0.7249], ["O", 0.2903, 0.1225, 0.6351], ["O", 0.7755, 0.4529, 0.8621], ["O", 0.7861, 0.7593, 0.7966], ["O", 0.9767, 0.9903, 0.9655], ["O", 0.9643, 0.3271, 0.6965], ["Si", 0.5124, 0.0279, 0.8927], ["Si", 0.3487, 0.2823, 0.8861], ["Si", 0.776, 0.7255, 0.7142], ["Si", 0.7413, 0.7549, 0.6555], ["Si", 0.8477, 0.6842, 0.774], ["Si", 0.9759, 0.9951, 0.9303], ["Si", 0.4261, 0.1247, 0.7129], ["O", 0.1319, 0.4363, 0.9241], ["Si", 0.507, 0.9744, 0.6712], ["O", 0.8437, 0.9121, 0.6707], ["Si", 0.2234, 0.738, 0.6554], ["O", 0.1902, 0.5487, 0.726], ["N", 0.3232, 0.6472, 0.9639], ["N", 0.9211, 0.5986, 0.9123], ["Si", 0.3191, 0.4944, 0.7889], ["O", 0.884, 0.3232, 0.8094], ["Si", 0.3856, 0.3153, 0.7522], ["O", 0.662, 0.0199, 0.74], ["N", 0.6369, 0.8303, 0.9624], ["Si", 0.9669, 0.6282, 0.698], ["N", 0.6487, 0.0478, 0.9179], ["Si", 0.0221, 0.4235, 0.7254], ["O", 0.5076, 0.3722, 0.8734], ["O", 0.4993, 0.5325, 0.9631], ["N", 0.2251, 0.6977, 0.912], ["Si", 0.5733, 0.0754, 0.7607], ["O", 0.5071, 0.7346, 0.9175], ["N", 0.2617, 0.048, 0.6952], ["In", 0.7775, 0.2308, 0.6739], ["O", 0.0174, 0.8172, 0.7634], ["O", 0.3193, 0.14, 0.9638], ["Si", 0.6721, 0.9001, 0.9268], ["O", 0.5927, 0.2878, 0.8229], ["O", 0.2035, 0.3691, 0.6356], ["N", 0.9872, 0.1581, 0.7956], ["O", 0.9669, 0.3201, 0.7532], ["N", 0.8591, 0.1511, 0.6399], ["N", 0.674, 0.258, 0.7651], ["Si", 0.1728, 0.5852, 0.9418], ["Si", 0.0074, 0.3225, 0.7876], ["N", 0.2318, 0.0023, 0.8191], ["Si", 0.0762, 0.6592, 0.89], ["O", 0.3513, 0.5344, 0.6867], ["O", 0.0982, 0.6427, 0.6786], ["O", 0.8206, 0.631, 0.9637], ["In", 0.2603, 0.9587, 0.7778], ["Si", 0.09, 0.8621, 0.8365], ["O", 0.5838, 0.1724, 0.873], ["O", 0.9643, 0.9133, 0.839], ["N", 0.8117, 0.6626, 0.635], ["N", 0.7408, 0.6183, 0.7434], ["In", 0.6898, 0.4089, 0.7319], ["Si", 0.8656, 0.5218, 0.9462], ["O", 0.0375, 0.1612, 0.9204], ["O", 0.1555, 0.4767, 0.7916], ["Si", 0.203, 0.9849, 0.8934], ["O", 0.1897, 0.3182, 0.9661], ["Si", 0.7941, 0.8066, 0.8305], ["N", 0.7181, 0.3396, 0.9571], ["In", 0.9343, 0.5094, 0.8313], ["In", 0.4747, 0.7572, 0.8363], ["O", 0.3117, 0.373, 0.811], ["Si", 0.6173, 0.3231, 0.8576], ["Si", 0.6419, 0.3541, 0.7906], ["O", 0.0758, 0.5568, 0.8648], ["O", 0.5208, 0.9987, 0.6357], ["Si", 0.676, 0.1571, 0.9492], ["N", 0.5561, 0.134, 0.6881], ["O", 0.0905, 0.9458, 0.9209], ["O", 0.8183, 0.495, 0.6804], ["O", 0.479, 0.7302, 0.7274], ["N", 0.5079, 0.0441, 0.9652], ["N", 0.4527, 0.8745, 0.8731], ["N", 0.0204, 0.5383, 0.9625], ["Si", 0.9453, 0.0627, 0.6541], ["O", 0.8102, 0.1476, 0.9651], ["O", 0.1656, 0.8183, 0.6336], ["Si", 0.1682, 0.3125, 0.9313], ["O", 0.7686, 0.8674, 0.7252], ["O", 0.4846, 0.5232, 0.6344], ["O", 0.7047, 0.8949, 0.8327], ["O", 0.668, 0.6579, 0.6851], ["O", 0.945, 0.5277, 0.727], ["O", 0.6163, 0.9249, 0.6857], ["Si", 0.3461, 0.0115, 0.9497], ["Si", 0.3487, 0.4448, 0.6578], ["N", 0.3472, 0.4554, 0.7514], ["N", 0.4073, 0.0126, 0.7437], ["O", 0.2144, 0.8611, 0.9648], ["O", 0.0025, 0.9978, 0.6289], ["O", 0.3202, 0.3536, 0.9141], ["N", 0.2285, 0.128, 0.8735], ["O", 0.6855, 0.3548, 0.6344], ["O", 0.5628, 0.004, 0.793], ["O", 0.4322, 0.6601, 0.7973], ["O", 0.7938, 0.5202, 0.791], ["In", 0.7713, 0.0742, 0.8059], ["O", 0.6564, 0.8039, 0.6326], ["Si", 0.4856, 0.6714, 0.9525], ["Si", 0.6246, 0.8817, 0.7199], ["Si", 0.3703, 0.7152, 0.8915], ["O", 0.3474, 0.8446, 0.6775], ["O", 0.9629, 0.5089, 0.6326], ["Si", 0.2482, 0.1495, 0.6684], ["Si", 0.8194, 0.5131, 0.645], ["In", 0.8278, 0.7119, 0.893], ["N", 0.3634, 0.0211, 0.9123], ["In", 0.1662, 0.1558, 0.8122], ["N", 0.4704, 0.2952, 0.7227], ["N", 0.8138, 0.8874, 0.9137], ["O", 0.5079, 0.37, 0.7785], ["O", 0.722, 0.6804, 0.8544], ["O", 0.0905, 0.1414, 0.6743]]}, "structure_after_r2scan": {"lattice_angstrom": [[9.228, 5.328, 0.0], [-9.228, 5.328, 0.0], [0.0, 0.0, 45.782]], "sites_fractional": [["Si", 0.9926, 0.4983, 0.5972], ["Si", 0.1648, 0.8293, 0.5983], ["Si", 0.9994, 0.9987, 0.5945], ["Si", 0.1727, 0.3389, 0.6], ["Si", 0.3246, 0.664, 0.5987], ["Si", 0.3235, 0.1563, 0.6001], ["Si", 0.4957, 0.5018, 0.5989], ["Si", 0.6628, 0.8264, 0.5977], ["Si", 0.5027, 0.9971, 0.6003], ["Si", 0.6637, 0.331, 0.5981], ["Si", 0.8291, 0.6684, 0.597], ["Si", 0.8384, 0.1614, 0.6024], ["C", 0.1609, 0.663, 0.5839], ["C", 0.3345, 0.9968, 0.5859], ["C", 0.167, 0.1696, 0.5845], ["C", 0.3322, 0.5025, 0.5845], ["C", 0.4964, 0.8298, 0.5858], ["C", 0.4939, 0.3294, 0.5872], ["C", 0.6624, 0.6629, 0.5835], ["C", 0.8291, 0.9965, 0.5844], ["C", 0.6694, 0.1651, 0.5871], ["C", 0.8274, 0.4989, 0.5835], ["C", 0.0002, 0.831, 0.5839], ["C", 0.0004, 0.3323, 0.587], ["Si", 0.1657, 0.6659, 0.5432], ["Si", 0.3339, 0.9994, 0.5442], ["Si", 0.1676, 0.1684, 0.5435], ["Si", 0.333, 0.5006, 0.5436], ["Si", 0.4991, 0.8325, 0.544], ["Si", 0.4984, 0.3324, 0.5444], ["Si", 0.6656, 0.6656, 0.543], ["Si", 0.8318, 0.9999, 0.5435], ["Si", 0.6678, 0.1661, 0.5446], ["Si", 0.8321, 0.5, 0.543], ["Si", 0.0002, 0.8322, 0.543], ["Si", 0.0002, 0.3326, 0.5445], ["C", 0.1667, 0.5, 0.5299], ["C", 0.3333, 0.8333, 0.5299], ["C", 0.1667, 1.0, 0.5299], ["C", 0.3333, 0.3333, 0.5299], ["C", 0.5, 0.6667, 0.5299], ["C", 0.5, 0.1667, 0.5299], ["C", 0.6667, 0.5, 0.5299], ["C", 0.8333, 0.8333, 0.5299], ["C", 0.6667, 1.0, 0.5299], ["C", 0.8333, 0.3333, 0.5299], ["C", 0.0, 0.6667, 0.5299], ["C", 0.0, 0.1667, 0.5299], ["Si", 0.1667, 0.5, 0.4886], ["Si", 0.3333, 0.8333, 0.4886], ["Si", 0.1667, 1.0, 0.4886], ["Si", 0.3333, 0.3333, 0.4886], ["Si", 0.5, 0.6667, 0.4886], ["Si", 0.5, 0.1667, 0.4886], ["Si", 0.6667, 0.5, 0.4886], ["Si", 0.8333, 0.8333, 0.4886], ["Si", 0.6667, 1.0, 0.4886], ["Si", 0.8333, 0.3333, 0.4886], ["Si", 0.0, 0.6667, 0.4886], ["Si", 0.0, 0.1667, 0.4886], ["C", 0.1667, 0.6667, 0.4748], ["C", 0.3333, 0.0, 0.4748], ["C", 0.1667, 0.1667, 0.4748], ["C", 0.3333, 0.5, 0.4748], ["C", 0.5, 0.8333, 0.4748], ["C", 0.5, 0.3333, 0.4748], ["C", 0.6667, 0.6667, 0.4748], ["C", 0.8333, 0.0, 0.4748], ["C", 0.6667, 0.1667, 0.4748], ["C", 0.8333, 0.5, 0.4748], ["C", 0.0, 0.8333, 0.4748], ["C", 0.0, 0.3333, 0.4748], ["Si", 0.1667, 0.6667, 0.4336], ["Si", 0.3333, 0.0, 0.4336], ["Si", 0.1667, 0.1667, 0.4336], ["Si", 0.3333, 0.5, 0.4336], ["Si", 0.5, 0.8333, 0.4336], ["Si", 0.5, 0.3333, 0.4336], ["Si", 0.6667, 0.6667, 0.4336], ["Si", 0.8333, 0.0, 0.4336], ["Si", 0.6667, 0.1667, 0.4336], ["Si", 0.8333, 0.5, 0.4336], ["Si", 0.0, 0.8333, 0.4336], ["Si", 0.0, 0.3333, 0.4336], ["C", 1.0, 0.5, 0.42], ["C", 0.1667, 0.8333, 0.42], ["C", 0.0, 0.0, 0.42], ["C", 0.1667, 0.3333, 0.42], ["C", 0.3333, 0.6667, 0.42], ["C", 0.3333, 0.1667, 0.42], ["C", 0.5, 0.5, 0.42], ["C", 0.6667, 0.8333, 0.42], ["C", 0.5, 1.0, 0.42], ["C", 0.6667, 0.3333, 0.42], ["C", 0.8333, 0.6667, 0.42], ["C", 0.8333, 0.1667, 0.42], ["Si", 1.0, 0.5, 0.3786], ["Si", 0.1667, 0.8333, 0.3786], ["Si", 0.0, 0.0, 0.3786], ["Si", 0.1667, 0.3333, 0.3786], ["Si", 0.3333, 0.6667, 0.3786], ["Si", 0.3333, 0.1667, 0.3786], ["Si", 0.5, 0.5, 0.3786], ["Si", 0.6667, 0.8333, 0.3786], ["Si", 0.5, 1.0, 0.3786], ["Si", 0.6667, 0.3333, 0.3786], ["Si", 0.8333, 0.6667, 0.3786], ["Si", 0.8333, 0.1667, 0.3786], ["C", 0.1667, 0.6667, 0.3648], ["C", 0.3333, 0.0, 0.3648], ["C", 0.1667, 0.1667, 0.3648], ["C", 0.3333, 0.5, 0.3648], ["C", 0.5, 0.8333, 0.3648], ["C", 0.5, 0.3333, 0.3648], ["C", 0.6667, 0.6667, 0.3648], ["C", 0.8333, 0.0, 0.3648], ["C", 0.6667, 0.1667, 0.3648], ["C", 0.8333, 0.5, 0.3648], ["C", 0.0, 0.8333, 0.3648], ["C", 0.0, 0.3333, 0.3648], ["H", 0.1667, 0.6667, 0.3414], ["H", 0.3333, 0.0, 0.3414], ["H", 0.1667, 0.1667, 0.3414], ["H", 0.3333, 0.5, 0.3414], ["H", 0.5, 0.8333, 0.3414], ["H", 0.5, 0.3333, 0.3414], ["H", 0.6667, 0.6667, 0.3414], ["H", 0.8333, 0.0, 0.3414], ["H", 0.6667, 0.1667, 0.3414], ["H", 0.8333, 0.5, 0.3414], ["H", 0.0, 0.8333, 0.3414], ["H", 0.0, 0.3333, 0.3414], ["Si", 0.0064, 0.5073, 0.9998], ["Si", 0.1752, 0.8394, 1.0], ["Si", 0.9976, 0.9986, 0.0001], ["Si", 0.1709, 0.3314, 0.0009], ["Si", 0.3303, 0.6655, 0.0018], ["Si", 0.3316, 0.1652, 0.9995], ["Si", 0.5015, 0.5056, 0.9989], ["Si", 0.6668, 0.8392, 0.9995], ["Si", 0.5014, 0.0075, 0.0017], ["Si", 0.676, 0.3362, 0.9967], ["Si", 0.8328, 0.6634, 0.9994], ["Si", 0.8335, 0.1662, 0.001], ["C", 0.169, 0.6707, 0.0145], ["C", 0.3348, 0.004, 0.0154], ["C", 0.166, 0.1641, 0.014], ["C", 0.335, 0.4998, 0.0146], ["C", 0.4991, 0.8357, 0.0139], ["C", 0.5038, 0.3364, 0.01], ["C", 0.6691, 0.6705, 0.0128], ["C", 0.8337, 0.001, 0.0141], ["C", 0.6709, 0.1716, 0.0145], ["C", 0.8359, 0.5001, 0.0135], ["C", 0.0017, 0.8324, 0.0121], ["C", 0.0033, 0.3356, 0.0123], ["Si", 0.167, 0.6676, 0.0553], ["Si", 0.3332, 0.0005, 0.0556], ["Si", 0.1665, 0.1656, 0.055], ["Si", 0.3338, 0.4997, 0.0553], ["Si", 0.4997, 0.8337, 0.055], ["Si", 0.5012, 0.3339, 0.0537], ["Si", 0.6671, 0.6674, 0.0545], ["Si", 0.8328, 0.9996, 0.0551], ["Si", 0.6674, 0.1683, 0.0552], ["Si", 0.8333, 0.4991, 0.0547], ["Si", 0.0004, 0.8328, 0.0544], ["Si", 0.0004, 0.3337, 0.0545], ["C", 0.1667, 0.5, 0.0686], ["C", 0.3333, 0.8333, 0.0686], ["C", 0.1667, 1.0, 0.0686], ["C", 0.3333, 0.3333, 0.0686], ["C", 0.5, 0.6667, 0.0686], ["C", 0.5, 0.1667, 0.0686], ["C", 0.6667, 0.5, 0.0686], ["C", 0.8333, 0.8333, 0.0686], ["C", 0.6667, 1.0, 0.0686], ["C", 0.8333, 0.3333, 0.0686], ["C", 0.0, 0.6667, 0.0686], ["C", 0.0, 0.1667, 0.0686], ["Si", 0.1667, 0.5, 0.11], ["Si", 0.3333, 0.8333, 0.11], ["Si", 0.1667, 1.0, 0.11], ["Si", 0.3333, 0.3333, 0.11], ["Si", 0.5, 0.6667, 0.11], ["Si", 0.5, 0.1667, 0.11], ["Si", 0.6667, 0.5, 0.11], ["Si", 0.8333, 0.8333, 0.11], ["Si", 0.6667, 1.0, 0.11], ["Si", 0.8333, 0.3333, 0.11], ["Si", 0.0, 0.6667, 0.11], ["Si", 0.0, 0.1667, 0.11], ["C", 0.1667, 0.6667, 0.1238], ["C", 0.3333, 0.0, 0.1238], ["C", 0.1667, 0.1667, 0.1238], ["C", 0.3333, 0.5, 0.1238], ["C", 0.5, 0.8333, 0.1238], ["C", 0.5, 0.3333, 0.1238], ["C", 0.6667, 0.6667, 0.1238], ["C", 0.8333, 0.0, 0.1238], ["C", 0.6667, 0.1667, 0.1238], ["C", 0.8333, 0.5, 0.1238], ["C", 0.0, 0.8333, 0.1238], ["C", 0.0, 0.3333, 0.1238], ["Si", 0.1667, 0.6667, 0.165], ["Si", 0.3333, 0.0, 0.165], ["Si", 0.1667, 0.1667, 0.165], ["Si", 0.3333, 0.5, 0.165], ["Si", 0.5, 0.8333, 0.165], ["Si", 0.5, 0.3333, 0.165], ["Si", 0.6667, 0.6667, 0.165], ["Si", 0.8333, 0.0, 0.165], ["Si", 0.6667, 0.1667, 0.165], ["Si", 0.8333, 0.5, 0.165], ["Si", 0.0, 0.8333, 0.165], ["Si", 0.0, 0.3333, 0.165], ["C", 1.0, 0.5, 0.1786], ["C", 0.1667, 0.8333, 0.1786], ["C", 0.0, 0.0, 0.1786], ["C", 0.1667, 0.3333, 0.1786], ["C", 0.3333, 0.6667, 0.1786], ["C", 0.3333, 0.1667, 0.1786], ["C", 0.5, 0.5, 0.1786], ["C", 0.6667, 0.8333, 0.1786], ["C", 0.5, 1.0, 0.1786], ["C", 0.6667, 0.3333, 0.1786], ["C", 0.8333, 0.6667, 0.1786], ["C", 0.8333, 0.1667, 0.1786], ["Si", 1.0, 0.5, 0.22], ["Si", 0.1667, 0.8333, 0.22], ["Si", 0.0, 0.0, 0.22], ["Si", 0.1667, 0.3333, 0.22], ["Si", 0.3333, 0.6667, 0.22], ["Si", 0.3333, 0.1667, 0.22], ["Si", 0.5, 0.5, 0.22], ["Si", 0.6667, 0.8333, 0.22], ["Si", 0.5, 1.0, 0.22], ["Si", 0.6667, 0.3333, 0.22], ["Si", 0.8333, 0.6667, 0.22], ["Si", 0.8333, 0.1667, 0.22], ["C", 0.1667, 0.6667, 0.2338], ["C", 0.3333, 0.0, 0.2338], ["C", 0.1667, 0.1667, 0.2338], ["C", 0.3333, 0.5, 0.2338], ["C", 0.5, 0.8333, 0.2338], ["C", 0.5, 0.3333, 0.2338], ["C", 0.6667, 0.6667, 0.2338], ["C", 0.8333, 0.0, 0.2338], ["C", 0.6667, 0.1667, 0.2338], ["C", 0.8333, 0.5, 0.2338], ["C", 0.0, 0.8333, 0.2338], ["C", 0.0, 0.3333, 0.2338], ["H", 0.1667, 0.6667, 0.2571], ["H", 0.3333, 0.0, 0.2571], ["H", 0.1667, 0.1667, 0.2571], ["H", 0.3333, 0.5, 0.2571], ["H", 0.5, 0.8333, 0.2571], ["H", 0.5, 0.3333, 0.2571], ["H", 0.6667, 0.6667, 0.2571], ["H", 0.8333, 0.0, 0.2571], ["H", 0.6667, 0.1667, 0.2571], ["H", 0.8333, 0.5, 0.2571], ["H", 0.0, 0.8333, 0.2571], ["H", 0.0, 0.3333, 0.2571], ["O", 0.0297, 0.7109, 0.817], ["N", 0.9444, 0.759, 0.7019], ["O", 0.3696, 0.3111, 0.6715], ["O", 0.2946, 0.6582, 0.6345], ["Si", 0.3488, 0.5534, 0.7229], ["O", 0.37, 0.605, 0.8679], ["N", 0.1097, 0.8259, 0.8732], ["O", 0.2283, 0.14, 0.756], ["In", 0.0867, 0.9561, 0.7231], ["O", 0.2899, 0.1185, 0.6346], ["O", 0.7749, 0.4604, 0.8628], ["O", 0.784, 0.7529, 0.7966], ["O", 0.9751, 0.99, 0.9651], ["O", 0.9594, 0.3101, 0.6984], ["Si", 0.5126, 0.0308, 0.8928], ["Si", 0.346, 0.2862, 0.8851], ["Si", 0.7742, 0.7141, 0.7143], ["Si", 0.7434, 0.751, 0.6558], ["Si", 0.8423, 0.6754, 0.7739], ["Si", 0.9746, 0.9971, 0.9299], ["Si", 0.4262, 0.1146, 0.7128], ["O", 0.1332, 0.44, 0.924], ["Si", 0.5089, 0.966, 0.6713], ["O", 0.8464, 0.9076, 0.6713], ["Si", 0.2235, 0.7319, 0.6556], ["O", 0.1898, 0.5367, 0.7264], ["N", 0.323, 0.6491, 0.9639], ["N", 0.9231, 0.6038, 0.9129], ["Si", 0.3287, 0.4897, 0.7897], ["O", 0.8929, 0.3226, 0.8103], ["Si", 0.3816, 0.3018, 0.7513], ["O", 0.66, 0.0079, 0.741], ["N", 0.6353, 0.8305, 0.9622], ["Si", 0.9682, 0.6177, 0.6985], ["N", 0.6465, 0.0475, 0.9182], ["Si", 0.0221, 0.4113, 0.7266], ["O", 0.5058, 0.3733, 0.8732], ["O", 0.4989, 0.5353, 0.9629], ["N", 0.2269, 0.701, 0.9118], ["Si", 0.5707, 0.0635, 0.7616], ["O", 0.5059, 0.7349, 0.9171], ["N", 0.263, 0.0389, 0.6946], ["In", 0.7782, 0.2271, 0.674], ["O", 0.0105, 0.8075, 0.763], ["O", 0.3167, 0.1404, 0.9637], ["Si", 0.6715, 0.9006, 0.9266], ["O", 0.597, 0.2838, 0.824], ["O", 0.2052, 0.3624, 0.6357], ["N", 0.9993, 0.1597, 0.7989], ["O", 0.9735, 0.3123, 0.7551], ["N", 0.8604, 0.1474, 0.6403], ["N", 0.6752, 0.247, 0.7662], ["Si", 0.1735, 0.5891, 0.9417], ["Si", 0.0192, 0.3223, 0.7893], ["N", 0.2328, 0.9967, 0.819], ["Si", 0.0766, 0.6614, 0.8902], ["O", 0.3509, 0.5249, 0.6871], ["O", 0.1002, 0.6341, 0.6791], ["O", 0.8189, 0.6304, 0.964], ["In", 0.2512, 0.9582, 0.7767], ["Si", 0.0907, 0.8557, 0.8359], ["O", 0.5893, 0.1807, 0.8749], ["O", 0.9641, 0.9061, 0.8387], ["N", 0.8124, 0.658, 0.6353], ["N", 0.7354, 0.6055, 0.7434], ["In", 0.6908, 0.3968, 0.7324], ["Si", 0.8658, 0.5232, 0.9463], ["O", 0.0328, 0.1637, 0.9205], ["O", 0.1671, 0.4767, 0.7923], ["Si", 0.2024, 0.988, 0.8924], ["O", 0.1891, 0.3196, 0.966], ["Si", 0.7932, 0.804, 0.8302], ["N", 0.7196, 0.341, 0.9573], ["In", 0.9316, 0.5044, 0.8318], ["In", 0.4786, 0.7672, 0.8347], ["O", 0.3188, 0.3705, 0.8127], ["Si", 0.619, 0.3264, 0.8582], ["Si", 0.6383, 0.343, 0.7909], ["O", 0.0724, 0.5548, 0.8656], ["O", 0.5215, 0.9923, 0.6358], ["Si", 0.6749, 0.1579, 0.9492], ["N", 0.5579, 0.1255, 0.6883], ["O", 0.0931, 0.9541, 0.9201], ["O", 0.8202, 0.4852, 0.6804], ["O", 0.4772, 0.7209, 0.7278], ["N", 0.5063, 0.0475, 0.9651], ["N", 0.4553, 0.8795, 0.8727], ["N", 0.021, 0.5409, 0.9625], ["Si", 0.9465, 0.0591, 0.6546], ["O", 0.8074, 0.1465, 0.9653], ["O", 0.1662, 0.8133, 0.6339], ["Si", 0.1656, 0.3138, 0.9313], ["O", 0.7675, 0.8565, 0.7254], ["O", 0.4848, 0.5181, 0.6345], ["O", 0.7096, 0.8975, 0.8323], ["O", 0.6681, 0.6512, 0.6849], ["O", 0.9448, 0.5155, 0.7274], ["O", 0.6153, 0.914, 0.6862], ["Si", 0.3443, 0.0135, 0.9493], ["Si", 0.3498, 0.4376, 0.6579], ["N", 0.3518, 0.4475, 0.7519], ["N", 0.4073, 0.0058, 0.7442], ["O", 0.214, 0.8624, 0.9646], ["O", 0.0005, 0.9933, 0.6291], ["O", 0.3163, 0.3516, 0.9139], ["N", 0.2251, 0.1318, 0.8718], ["O", 0.6853, 0.3512, 0.6344], ["O", 0.5639, 0.9936, 0.7942], ["O", 0.4448, 0.6555, 0.7976], ["O", 0.787, 0.5116, 0.7913], ["In", 0.7789, 0.0746, 0.8047], ["O", 0.6593, 0.801, 0.6329], ["Si", 0.4842, 0.6731, 0.9521], ["Si", 0.6239, 0.8716, 0.7204], ["Si", 0.3702, 0.7184, 0.8905], ["O", 0.3484, 0.8378, 0.6775], ["O", 0.9629, 0.5048, 0.6326], ["Si", 0.2506, 0.1428, 0.6683], ["Si", 0.8195, 0.5084, 0.6452], ["In", 0.8249, 0.7089, 0.8925], ["N", 0.3626, 0.0255, 0.9118], ["In", 0.1702, 0.1557, 0.8198], ["N", 0.4725, 0.2861, 0.7225], ["N", 0.8128, 0.8874, 0.9135], ["O", 0.495, 0.342, 0.779], ["O", 0.7174, 0.6806, 0.8546], ["O", 0.0926, 0.135, 0.6748]]}, "definitions": "The barrier for holes is the channel's valence edge less the insulator's, and that for electrons is the insulator's conduction edge less the channel's. By our own rule, the glass's valence edge passes over one filled level for every 20 anions, which in oxides usually puts it 0.2 to 0.7 eV under the highest, and with nitrogen can put it further. Its conduction edge passes over up to as many empty levels that are spread over fewer than ten atoms.", "run_times": ["r²SCAN and HSE06 on the channel's crystal (8 atoms): 8 s on 16 vCPUs (Intel Xeon).", "melt, quench and vibrations of the glass with PET-MAD, 6 runs (122 atoms): 2,942 to 3,242 s each on 4 vCPUs (AMD EPYC).", "r²SCAN relaxation of the glass in the DFT code, 5 runs (122 atoms): 268 to 362 s each on 16 vCPUs (Intel Xeon).", "levels of the glass in the DFT code, once with HSE06 and twice with dielectric-dependent PBE0, 5 runs (122 atoms): 294 to 440 s each on 16 vCPUs (Intel Xeon).", "r²SCAN relaxation of the glass in the DFT code, with no result: 646 s on 16 vCPUs (Intel Xeon).", "melt and quench of the insulator on the channel with PET-MAD, 10 runs (295 atoms): 784 to 2,052 s each on 16 vCPUs (AMD EPYC, Intel Xeon).", "r²SCAN relaxation of the stack in the DFT code, 10 runs (391 atoms): 206 to 407 s each on 16 vCPUs (Intel Xeon)."]}